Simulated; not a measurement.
{"formula": "RbCuPaS3", "space_group": "Cmcm", "property": "effective masses", "method": {"name": "r²SCAN+rVV10 without spin–orbit coupling or phonons, as the bare bands' conductivity masses, averaged over each edge's carriers at 300 K", "program": "The DFT code and BoltzTraP2 26.3.1"}, "notes": ["A carrier's mass is the harmonic mean over directions.", "The distance to the next band is the least at one k-point, among the states within 0.1 eV of the edge.", "The masses are averaged over magnetic domains.", "The moments are held in their order, which a real crystal may have lost at 300 K. Another order, even of nearly the same energy, can halve or double a heavy mass.", "Values are capped at 50 mₑ. A heavier mass is only rough, and the interpolation's noise can make it far too light.", "In reality an actinide's 5f bands are much changed by spin–orbit coupling and by correlation, which are left out, so the figures for any edge that is made of them are only a rough guide.", "The remaining notes are on the crystal's structure and ground state.", "Few compounds of Pa have been made, so a missing competing phase is likelier than usual.", "A partly filled 5f shell has several states in r²SCAN, and a calculation can end in one that is up to 0.1 eV per atom above the lowest, with another gap and another ranking of the magnetic orders.", "r²SCAN puts the filled 5f levels of protactinium too high and the empty ones too low, so the real gap may be much wider than r²SCAN's.", "With spin–orbit coupling a gap in r²SCAN+rVV10 is usually too narrow, so it needn't be nearer the real one than the gap without.", "r²SCAN+rVV10 can choose the wrong magnetic order, or give one to a crystal that really has none."], "caution": "Some of these results are doubtful; see the notes after them.", "structure": {"cell": {"a": 4.025, "b": 14.291, "c": 10.408}, "sites": [["Rb", "4c", 0, 0.2587, 0.25], ["Cu", "4c", 0, 0.5348, 0.25], ["Pa", "4a", 0, 0, 0], ["S", "4c", 0, 0.9427, 0.25], ["S", "8f", 0, 0.3778, 0.5634]], "relaxed_in": "r²SCAN+rVV10", "starting_structure": "a calculated one from the Open Quantum Materials Database"}, "values": {"electron_mass_mₑ": 6.0, "electron_masses_by_direction_mₑ": {"along a": 3.3, "along c": 8.4, "along b": 12}, "electron_density_of_states_mass_mₑ": 9.1, "effective_density_of_conduction_states_at_300_K_per_cm3": 6.9e+20, "distance_to_the_next_conduction_band_of_its_spin_eV": 0.0, "hole_mass_mₑ": 39, "hole_masses_by_direction_mₑ": {"along a": 19, "along c": "over 50", "along b": "over 50"}, "hole_density_of_states_mass_mₑ": 22, "effective_density_of_valence_states_at_300_K_per_cm3": 2.6e+21, "distance_to_the_next_valence_band_of_its_spin_eV": 0.0}, "ground_state": {"method": "r²SCAN+rVV10", "program": "dft", "energy_above_hull_meV_per_atom": 0, "magnetic_order": "antiferromagnetic"}, "notes_on_the_results": {"notes": ["Holes: 19.1 mₑ along a, 51 along c and 170 along b, with a harmonic mean of 38.5. Their density-of-states mass, with all bands and valleys, is 22.3 mₑ. At the edge's own wavevector, the next band of its spin lies 0.01 eV lower. Among the states within 0.1 eV of the edge, that vertical distance falls to zero.", "The gap of these bands, 0.70 eV, is well under HSE06's, 2.03, so their edges may be other states than the real ones, or have other shapes.", "The magnetic cell is twice as large as the crystal's primitive cell. That folds the bands, so the next band can be the same one, brought from another wavevector.", "The remaining notes are on the crystal's structure and ground state.", "The ground state's moments on protactinium are the spins alone, without the orbital moments that spin–orbit coupling brings. The real moments on protactinium, and their order, may be quite different, or they may vanish."], "on_the_method": {"known_error": "We have no test on magnets or on bands as narrow as its electrons' and holes', whose masses depend strongly on the functional, and whose real carriers often hop as small polarons."}}, "run_times": {"this_property": ["r²SCAN+rVV10 single point with band energies, 6 runs (24 atoms, 72 k-points, spin-polarised): from 55 s (bands at 2 k-points) to 3.6 min (bands at 320 k-points) on 16 vCPUs (Intel Xeon), summing to 13 min.", "BoltzTraP2, band interpolation and Boltzmann transport (24 atoms, 22 bands, 481 irreducible k-points): 5 s on 4 vCPUs (Intel Xeon).", "Together these used 3.4 vCPU-hours."]}}